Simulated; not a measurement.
{"formula": "Tl3AsS4", "space_group": "Pnma", "property": "formation and cohesive energy", "units": {"formation energy": "eV per atom", "cohesive energy": "eV per atom"}, "notes": ["The measured volume is a single paper's, mostly at room temperature, and other papers' can differ from it by 1 or 2%.", "These energies are for 0 K, without zero-point motion, and without spin–orbit coupling unless their method names it.", "The starting structure is a measured one from the Crystallography Open Database, with 32 atoms in the primitive cell.", "A method without structure_from relaxed the crystal itself. Its time sums all of its runs on this crystal, with any search of magnetic orders. A method with structure_from starts from that ground state, whose runs its time leaves out, and so does one with relaxed_again_from, which then relaxes the crystal by its own method. Runs on elements and free atoms, which many crystals share, are mostly left out too. Machines differ, so like runs' times can differ severalfold. K-points are counted before symmetry."], "caution": "Some of these results are doubtful; see the notes after them.", "calculated": {"the local density approximation": [{"method": "LDA", "program": "our DFT code", "notes": ["Its PAW files were made for PBE, and in tests two programs' LDA formation energies typically differed by 0.01 eV per atom, and by 0.02 in oxides."], "values": {"formation energy": -0.253}, "volume_above_measured_percent": -8.8, "vCPU_hours": 0.64, "longest_run": "Our DFT code, LDA relaxation (32 atoms, 36 k-points, 5 steps): 28 s on 16 vCPUs (Intel Xeon)"}], "GGAs": [{"method": "BLYP", "program": "our DFT code", "caution": "Some of these results are doubtful; see the notes after them.", "values": {"formation energy": -0.35}, "volume_above_measured_percent": 31.3, "vCPU_hours": 0.78, "longest_run": "Our DFT code, BLYP single point (32 atoms, 18 k-points, spin-polarised): 91 s on 4 vCPUs (Intel Xeon)"}, {"method": "PBE", "program": "VASP 6.6.1", "values": {"formation energy": -0.302}, "volume_above_measured_percent": 10.7}, {"method": "PBE", "program": "our DFT code", "values": {"formation energy": -0.304}, "volume_above_measured_percent": 10.6, "vCPU_hours": 0.36, "longest_run": "Our DFT code, PBE single point (32 atoms, 18 k-points, spin-polarised): 30 s on 4 vCPUs (AMD EPYC)"}, {"method": "PBEsol", "program": "our DFT code", "values": {"formation energy": -0.267}, "volume_above_measured_percent": -2.9, "vCPU_hours": 0.32, "longest_run": "Our DFT code, PBEsol single point (32 atoms, 18 k-points, spin-polarised): 30 s on 4 vCPUs (AMD EPYC)"}, {"method": "PBEsol", "program": "VASP 6.6.1", "values": {"formation energy": -0.267}, "volume_above_measured_percent": -2.8}, {"method": "revPBE", "program": "our DFT code", "caution": "Some of these results are doubtful; see the notes after them.", "values": {"formation energy": -0.303}, "volume_above_measured_percent": 29.6, "vCPU_hours": 0.85, "longest_run": "Our DFT code, revPBE relaxation (32 atoms, 18 k-points, 11 steps): 1.9 min on 16 vCPUs (Intel Xeon)"}, {"method": "RPBE", "program": "our DFT code", "caution": "Some of these results are doubtful; see the notes after them.", "values": {"formation energy": -0.32}, "volume_above_measured_percent": 36.6, "vCPU_hours": 0.58, "longest_run": "Our DFT code, RPBE relaxation (32 atoms, 18 k-points, 11 steps): 60 s on 16 vCPUs (Intel Xeon)"}], "GGAs with dispersion forces": [{"method": "BEEF-vdW", "program": "VASP 6.6.1", "values": {"formation energy": -0.354}, "volume_above_measured_percent": 16.0}, {"method": "optB86b-vdW", "program": "VASP 6.6.1", "values": {"formation energy": -0.318}, "volume_above_measured_percent": 0.2}, {"method": "optB88-vdW", "program": "VASP 6.6.1", "values": {"formation energy": -0.343}, "volume_above_measured_percent": 3.0}, {"method": "PBE+D3", "program": "our DFT code", "caution": "Some of these results are doubtful; see the notes after them.", "values": {"formation energy": -0.319}, "volume_above_measured_percent": 7.4, "vCPU_hours": 0.54, "longest_run": "Our DFT code, PBE+D3 single point (32 atoms, 18 k-points, spin-polarised): 92 s on 4 vCPUs (Intel Xeon)", "notes_on_the_results": {"notes": ["D3's coefficients change steeply with this crystal's size, which may have given it a false cell, energy, modulus or magnetic order."]}}, {"method": "rev-vdW-DF2", "program": "VASP 6.6.1", "values": {"formation energy": -0.318}, "volume_above_measured_percent": 1.3}, {"method": "revPBE+D3", "program": "our DFT code", "caution": "Some of these results are doubtful; see the notes after them.", "values": {"formation energy": -0.372}, "volume_above_measured_percent": 19.8, "vCPU_hours": 0.5, "longest_run": "Our DFT code, revPBE+D3 single point (32 atoms, 18 k-points, spin-polarised): 36 s on 4 vCPUs (AMD EPYC)", "notes_on_the_results": {"notes": ["D3's coefficients change steeply with this crystal's size, which may have given it a false cell, energy, modulus or magnetic order."]}}, {"method": "rVV10", "program": "VASP 6.6.1", "values": {"formation energy": -0.317}, "volume_above_measured_percent": 3.3}, {"method": "vdW-DF-cx", "program": "VASP 6.6.1", "values": {"formation energy": -0.299}, "volume_above_measured_percent": -2.4}, {"method": "vdW-DF2", "program": "VASP 6.6.1", "values": {"formation energy": -0.394}, "volume_above_measured_percent": 16.9}, {"method": "vdW-DF3-opt2", "program": "VASP 6.6.1", "values": {"formation energy": -0.313}, "volume_above_measured_percent": -0.1}], "meta-GGAs": [{"method": "LAK", "program": "VASP 6.6.1", "values": {"formation energy": -0.484}, "volume_above_measured_percent": 12.1}, {"method": "MS2", "program": "VASP 6.6.1", "values": {"formation energy": -0.311}, "volume_above_measured_percent": 1.8}, {"method": "OFR2", "program": "VASP 6.6.1", "notes": ["In our tests this functional took one or more elements, which it isn't run on, to energies that seem too low by over 0.1 eV per atom. A compound could do the same."], "values": {"formation energy": -0.337}, "volume_above_measured_percent": -0.9}, {"method": "revTPSS", "program": "VASP 6.6.1", "notes": ["In our tests this functional took one or more elements, which it isn't run on, to energies that seem too low by over 0.1 eV per atom. A compound could do the same."], "values": {"formation energy": -0.289}, "volume_above_measured_percent": 1.2}, {"method": "r²SCAN", "program": "our DFT code", "values": {"formation energy": -0.387, "cohesive energy": 3.0}, "volume_above_measured_percent": 4.2, "vCPU_hours": 0.46, "longest_run": "Our DFT code, r²SCAN single point (32 atoms, 18 k-points, spin-polarised): 26 s on 16 vCPUs (Intel Xeon)"}, {"method": "r²SCAN", "program": "VASP 6.6.1", "values": {"formation energy": -0.388, "cohesive energy": 2.99}, "volume_above_measured_percent": 4.2}, {"method": "r²SCAN", "program": "ABINIT 10.8.3", "values": {"formation energy": -0.395}, "volume_above_measured_percent": 4.3}, {"method": "r²SCAN+D3", "program": "our DFT code", "caution": "Some of these results are doubtful; see the notes after them.", "values": {"formation energy": -0.383}, "volume_above_measured_percent": 5.7, "vCPU_hours": 0.5, "longest_run": "Our DFT code, r²SCAN+D3 relaxation (32 atoms, 18 k-points, 17 steps): 47 s on 16 vCPUs (AMD EPYC)", "notes_on_the_results": {"notes": ["D3's coefficients change steeply with this crystal's size, which may have given it a false cell, energy, modulus or magnetic order."]}}, {"method": "r²SCAN+D4", "program": "our DFT code", "values": {"formation energy": -0.398}, "volume_above_measured_percent": 2.2, "vCPU_hours": 0.55, "longest_run": "Our DFT code, r²SCAN+D4 single point with band energies (32 atoms, 3×3×3 k-mesh, bands at 49 k-points): 27 s on 16 vCPUs (AMD EPYC)"}, {"method": "r²SCAN+rVV10", "program": "our DFT code", "values": {"formation energy": -0.375, "cohesive energy": 3.18}, "volume_above_measured_percent": -0.7, "vCPU_hours": 0.45, "longest_run": "Our DFT code, r²SCAN+rVV10 relaxation (32 atoms, 18 k-points, 9 steps): 24 s on 16 vCPUs (AMD EPYC)"}, {"method": "r²SCAN-L", "program": "VASP 6.6.1", "notes": ["In our tests this functional took one or more elements, which it isn't run on, to energies that seem too low by over 0.1 eV per atom. A compound could do the same."], "values": {"formation energy": -0.4}, "volume_above_measured_percent": 5.2}, {"method": "SCAN", "program": "VASP 6.6.1", "values": {"formation energy": -0.36}, "volume_above_measured_percent": 2.8}, {"method": "r²SCAN+rVV10, corrected for spin–orbit coupling", "program": "our DFT code", "structure_from": "r²SCAN+rVV10", "spin_orbit_shift_from": {"formation energy": "r²SCAN+rVV10+SOC in our DFT code"}, "values": {"formation energy": -0.318}, "vCPU_hours": 0.42, "longest_run": "Our DFT code, r²SCAN+rVV10+SOC single point with band energies (32 atoms, 8 k-points, bands at 15 k-points): 95 s on 16 vCPUs (Intel Xeon)"}, {"method": "r²SCAN, corrected for spin–orbit coupling", "program": "our DFT code", "structure_from": "r²SCAN", "spin_orbit_shift_from": {"formation energy": "r²SCAN+SOC in our DFT code"}, "values": {"formation energy": -0.33}, "vCPU_hours": 0.12, "longest_run": "Our DFT code, r²SCAN+SOC single point with band energies (32 atoms, 8 k-points, bands at 14 k-points): 28 s on 16 vCPUs (AMD EPYC)"}], "hybrid functionals": [{"method": "B3LYP", "program": "our DFT code", "caution": "Some of these results are doubtful; see the notes after them.", "values": {"formation energy": -0.404}, "volume_above_measured_percent": 23.6, "vCPU_hours": 3.4, "longest_run": "Our DFT code, r²SCAN single point with band energies (32 atoms, 8 k-points, bands at 47 k-points): 2.1 min on 16 vCPUs (Intel Xeon)"}, {"method": "HSE06", "program": "our DFT code", "values": {"formation energy": -0.343}, "volume_above_measured_percent": 9.1, "vCPU_hours": 2.6, "longest_run": "Our DFT code, HSE06 relaxation (32 atoms, 8 k-points, 7 steps): 2.2 min on 32 vCPUs (AMD EPYC)"}, {"method": "HSE06", "program": "VASP 6.6.1", "values": {"formation energy": -0.346}, "volume_above_measured_percent": 9.2}, {"method": "HSE06+D3", "program": "our DFT code", "values": {"formation energy": -0.329}, "volume_above_measured_percent": -3.5, "vCPU_hours": 1.9, "longest_run": "Our DFT code, HSE06 single point with band energies (32 atoms, 8 k-points, bands at 2 k-points): 78 s on 32 vCPUs (Intel Xeon)"}, {"method": "HSEsol", "program": "our DFT code", "values": {"formation energy": -0.317}, "volume_above_measured_percent": -0.7, "vCPU_hours": 7.8, "longest_run": "Our DFT code, HSEsol relaxation (32 atoms, 8 k-points, 5 steps): 10 min on 32 vCPUs (AMD EPYC)"}, {"method": "PBE0", "program": "our DFT code", "values": {"formation energy": -0.357}, "volume_above_measured_percent": 8.6, "vCPU_hours": 2.3, "longest_run": "Our DFT code, PBE0 relaxation (32 atoms, 8 k-points, 7 steps): 1.7 min on 32 vCPUs (AMD EPYC)"}, {"method": "r²SCAN0", "program": "our DFT code", "values": {"formation energy": -0.418}, "volume_above_measured_percent": 4.9, "vCPU_hours": 4.5, "longest_run": "Our DFT code, r²SCAN0 relaxation (32 atoms, 8 k-points, 5 steps): 4.7 min on 32 vCPUs (Intel Xeon)"}, {"method": "r²SCANh", "program": "our DFT code", "values": {"formation energy": -0.399}, "volume_above_measured_percent": 4.4, "vCPU_hours": 1.7, "longest_run": "Our DFT code, r²SCANh relaxation (32 atoms, 8 k-points, 5 steps): 79 s on 32 vCPUs (AMD EPYC)"}, {"method": "HSE06, corrected for spin–orbit coupling", "program": "our DFT code", "structure_from": "HSE06", "spin_orbit_shift_from": {"formation energy": "r²SCAN+SOC in our DFT code"}, "values": {"formation energy": -0.286}, "vCPU_hours": 1.2, "longest_run": "Our DFT code, HSE06+SOC single point with band energies (32 atoms, 4 k-points, bands at 3 k-points): 1.9 min on 32 vCPUs (AMD EPYC)"}]}, "without_a_value": [{"methods": ["AM05 in VASP"], "why": "It ran, and gave no value of this that we count. Its report says: Elemental S couldn't be calculated in AM05, so there is no formation energy."}], "notes_on_the_results": {"notes_on_several_methods": [{"methods": ["BLYP", "revPBE", "RPBE", "B3LYP"], "note": "Its relaxation moved far from the starting structure, so its bonding may differ from the real crystal's."}, {"methods": ["r²SCAN", "r²SCAN, corrected for spin–orbit coupling"], "note": "Its formation energy is from hcp Tl (space group P6_3/mmc), black As (space group Cmce, not its usual form) and orthorhombic S₈ (space group Fddd)."}]}}